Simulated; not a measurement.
{"formula": "K3HSe2O8", "space_group": "C2/c", "property": "shifts of the vibrations at Γ with pressure", "method": {"name": "harmonic modes at Γ, from force constants by perturbation theory in r²SCAN, in cells with 2% less and more volume, with the shape and atoms relaxed", "program": "The DFT code, with our own scripts for the modes and their slopes", "known_error": "In our tests on 14 insulators without moments, half of 62 measured slopes, all under 10 cm⁻¹ per GPa, were met within 0.4, and nine in ten within 1.1."}, "notes": ["A Grüneisen parameter is −d ln ν/d ln V, and a slope is that times the frequency over the bulk modulus, both at zero pressure and 0 K.", "A line whose frequency is imaginary or zero is given no shift.", "In our tests, two codes' Grüneisen parameters differed by up to 0.15 for lines above 170 cm⁻¹, and mostly by up to 0.4 for those from 90 to 150, and none under 90 was compared. For a line near 90 cm⁻¹ that pressure softens fast, they were −5.9 and −4.4.", "Polar modes are taken at their transverse frequencies.", "The cell's angles change too, so the axes' changes needn't add up to the volume's.", "A negative frequency is an imaginary one.", "The remaining notes are on the crystal's structure and ground state.", "The gap in r²SCAN is typically 20 to 30% too narrow, by our tests."], "caution": "Some of these results are doubtful; see the notes after them.", "structure": {"cell": {"a": 14.928, "b": 5.904, "c": 10.088, "beta": 103.78}, "sites": [["K", "4e", 0, 0.2391, 0.25], ["K", "8f", 0.1947, 0.2662, 0.6518], ["H", "4a", 0, 0, 0], ["Se", "8f", 0.1166, 0.2293, 0.9612], ["O", "8f", 0.0015, 0.1739, 0.9364], ["O", "8f", 0.1287, 0.4624, 0.8808], ["O", "8f", 0.155, 0.2506, 0.1267], ["O", "8f", 0.1592, 0.0082, 0.9001]], "relaxed_in": "r²SCAN", "starting_structure": "a measured one from the Crystallography Open Database"}, "values": {"highest_mode_slope_cm-1_per_GPa": null, "highest_mode_gruneisen_parameter": null, "least_gruneisen_parameter_of_modes_from_50_cm-1": null, "modes": [{"frequency_cm-1": -613, "symmetry": "Bu", "allowed_in": "infrared", "gruneisen_parameter": null, "slope_cm-1_per_GPa": null, "kinetic_energy_and_motion": "H 70%, O 17%; stretches O–H antisymmetrically"}, {"frequency_cm-1": -564, "symmetry": "Au", "allowed_in": "infrared", "gruneisen_parameter": null, "slope_cm-1_per_GPa": null, "kinetic_energy_and_motion": "H 63%, O 21%, Se 16%; stretches O–H antisymmetrically"}, {"frequency_cm-1": 54, "symmetry": "Bg", "allowed_in": "Raman", "gruneisen_parameter": null, "slope_cm-1_per_GPa": null, "kinetic_energy_and_motion": "O 97%; turns HSe₂O₈ groups"}, {"frequency_cm-1": 58, "symmetry": "Bu", "allowed_in": "infrared", "gruneisen_parameter": null, "slope_cm-1_per_GPa": null, "kinetic_energy_and_motion": "O 45%, Se 45%; shifts HSe₂O₈ groups"}, {"frequency_cm-1": 60, "symmetry": "Ag", "allowed_in": "Raman", "gruneisen_parameter": null, "slope_cm-1_per_GPa": null, "kinetic_energy_and_motion": "O 51%, Se 37%; turns HSe₂O₈ groups"}, {"frequency_cm-1": 61, "symmetry": "Au", "allowed_in": "infrared", "gruneisen_parameter": null, "slope_cm-1_per_GPa": null, "kinetic_energy_and_motion": "O 51%, Se 43%; shifts HSe₂O₈ groups"}, {"frequency_cm-1": 64, "symmetry": "Bg", "allowed_in": "Raman", "gruneisen_parameter": null, "slope_cm-1_per_GPa": null, "kinetic_energy_and_motion": "K 40%, O 40%, Se 19%"}, {"frequency_cm-1": 70, "symmetry": "Au", "allowed_in": "infrared", "gruneisen_parameter": null, "slope_cm-1_per_GPa": null, "kinetic_energy_and_motion": "O 82%; bends HSe₂O₈ groups"}, {"frequency_cm-1": 76, "symmetry": "Ag", "allowed_in": "Raman", "gruneisen_parameter": null, "slope_cm-1_per_GPa": null, "kinetic_energy_and_motion": "K 60%, O 21%, Se 20%"}, {"frequency_cm-1": 77, "symmetry": "Bg", "allowed_in": "Raman", "gruneisen_parameter": null, "slope_cm-1_per_GPa": null, "kinetic_energy_and_motion": "Se 43%, O 37%, K 21%; turns HSe₂O₈ groups"}, {"frequency_cm-1": 80, "symmetry": "Ag", "allowed_in": "Raman", "gruneisen_parameter": null, "slope_cm-1_per_GPa": null, "kinetic_energy_and_motion": "O 53%, K 26%, Se 22%"}, {"frequency_cm-1": 80, "symmetry": "Au", "allowed_in": "infrared", "gruneisen_parameter": null, "slope_cm-1_per_GPa": null, "kinetic_energy_and_motion": "K 74%, O 20%"}, {"frequency_cm-1": 84, "symmetry": "Bg", "allowed_in": "Raman", "gruneisen_parameter": null, "slope_cm-1_per_GPa": null, "kinetic_energy_and_motion": "O 40%, K 31%, Se 29%; turns HSe₂O₈ groups"}, {"frequency_cm-1": 91, "symmetry": "Ag", "allowed_in": "Raman", "gruneisen_parameter": null, "slope_cm-1_per_GPa": null, "kinetic_energy_and_motion": "O 74%, K 24%; turns HSe₂O₈ groups"}, {"frequency_cm-1": 93, "symmetry": "Au", "allowed_in": "infrared", "gruneisen_parameter": null, "slope_cm-1_per_GPa": null, "kinetic_energy_and_motion": "O 41%, Se 34%, K 24%; shifts HSe₂O₈ groups"}, {"frequency_cm-1": 94, "symmetry": "Bu", "allowed_in": "infrared", "gruneisen_parameter": null, "slope_cm-1_per_GPa": null, "kinetic_energy_and_motion": "O 67%, K 31%; bends HSe₂O₈ groups"}, {"frequency_cm-1": 99, "symmetry": "Ag", "allowed_in": "Raman", "gruneisen_parameter": null, "slope_cm-1_per_GPa": null, "kinetic_energy_and_motion": "O 46%, K 37%, Se 17%"}, {"frequency_cm-1": 103, "symmetry": "Au", "allowed_in": "infrared", "gruneisen_parameter": null, "slope_cm-1_per_GPa": null, "kinetic_energy_and_motion": "K 65%, O 23%"}, {"frequency_cm-1": 105, "symmetry": "Bu", "allowed_in": "infrared", "gruneisen_parameter": null, "slope_cm-1_per_GPa": null, "kinetic_energy_and_motion": "K 87%"}, {"frequency_cm-1": 108, "symmetry": "Bu", "allowed_in": "infrared", "gruneisen_parameter": null, "slope_cm-1_per_GPa": null, "kinetic_energy_and_motion": "O 56%, K 40%"}, {"frequency_cm-1": 109, "symmetry": "Bg", "allowed_in": "Raman", "gruneisen_parameter": null, "slope_cm-1_per_GPa": null, "kinetic_energy_and_motion": "K 57%, O 33%"}, {"frequency_cm-1": 112, "symmetry": "Au", "allowed_in": "infrared", "gruneisen_parameter": null, "slope_cm-1_per_GPa": null, "kinetic_energy_and_motion": "K 61%, O 27%"}, {"frequency_cm-1": 114, "symmetry": "Ag", "allowed_in": "Raman", "gruneisen_parameter": null, "slope_cm-1_per_GPa": null, "kinetic_energy_and_motion": "K 73%, O 25%"}, {"frequency_cm-1": 119, "symmetry": "Bg", "allowed_in": "Raman", "gruneisen_parameter": null, "slope_cm-1_per_GPa": null, "kinetic_energy_and_motion": "K 78%"}, {"frequency_cm-1": 120, "symmetry": "Bu", "allowed_in": "infrared", "gruneisen_parameter": null, "slope_cm-1_per_GPa": null, "kinetic_energy_and_motion": "K 59%, O 31%"}, {"frequency_cm-1": 122, "symmetry": "Ag", "allowed_in": "Raman", "gruneisen_parameter": null, "slope_cm-1_per_GPa": null, "kinetic_energy_and_motion": "K 67%, O 17%, Se 16%"}, {"frequency_cm-1": 128, "symmetry": "Bu", "allowed_in": "infrared", "gruneisen_parameter": null, "slope_cm-1_per_GPa": null, "kinetic_energy_and_motion": "O 65%, K 33%; bends HSe₂O₈ groups"}, {"frequency_cm-1": 129, "symmetry": "Bu", "allowed_in": "infrared", "gruneisen_parameter": null, "slope_cm-1_per_GPa": null, "kinetic_energy_and_motion": "O 68%, K 28%; bends HSe₂O₈ groups"}, {"frequency_cm-1": 131, "symmetry": "Bg", "allowed_in": "Raman", "gruneisen_parameter": null, "slope_cm-1_per_GPa": null, "kinetic_energy_and_motion": "K 75%, O 22%"}, {"frequency_cm-1": 132, "symmetry": "Au", "allowed_in": "infrared", "gruneisen_parameter": null, "slope_cm-1_per_GPa": null, "kinetic_energy_and_motion": "O 61%, K 35%; bends HSe₂O₈ groups"}, {"frequency_cm-1": 133, "symmetry": "Ag", "allowed_in": "Raman", "gruneisen_parameter": null, "slope_cm-1_per_GPa": null, "kinetic_energy_and_motion": "K 64%, Se 18%, O 18%"}, {"frequency_cm-1": 135, "symmetry": "Au", "allowed_in": "infrared", "gruneisen_parameter": null, "slope_cm-1_per_GPa": null, "kinetic_energy_and_motion": "K 53%, O 43%"}, {"frequency_cm-1": 136, "symmetry": "Bg", "allowed_in": "Raman", "gruneisen_parameter": null, "slope_cm-1_per_GPa": null, "kinetic_energy_and_motion": "K 64%, O 21%, Se 15%"}, {"frequency_cm-1": 143, "symmetry": "Bu", "allowed_in": "infrared", "gruneisen_parameter": null, "slope_cm-1_per_GPa": null, "kinetic_energy_and_motion": "K 79%"}, {"frequency_cm-1": 145, "symmetry": "Ag", "allowed_in": "Raman", "gruneisen_parameter": null, "slope_cm-1_per_GPa": null, "kinetic_energy_and_motion": "K 35%, O 34%, Se 31%; bends HSe₂O₈ groups"}, {"frequency_cm-1": 146, "symmetry": "Bg", "allowed_in": "Raman", "gruneisen_parameter": null, "slope_cm-1_per_GPa": null, "kinetic_energy_and_motion": "K 38%, O 34%, Se 28%"}, {"frequency_cm-1": 149, "symmetry": "Au", "allowed_in": "infrared", "gruneisen_parameter": null, "slope_cm-1_per_GPa": null, "kinetic_energy_and_motion": "O 51%, K 44%"}, {"frequency_cm-1": 159, "symmetry": "Bg", "allowed_in": "Raman", "gruneisen_parameter": null, "slope_cm-1_per_GPa": null, "kinetic_energy_and_motion": "K 90%"}, {"frequency_cm-1": 161, "symmetry": "Bu", "allowed_in": "infrared", "gruneisen_parameter": null, "slope_cm-1_per_GPa": null, "kinetic_energy_and_motion": "K 75%, O 24%"}, {"frequency_cm-1": 240, "symmetry": "Bg", "allowed_in": "Raman", "gruneisen_parameter": null, "slope_cm-1_per_GPa": null, "kinetic_energy_and_motion": "O 91%; bends HSe₂O₈ groups"}, {"frequency_cm-1": 242, "symmetry": "Ag", "allowed_in": "Raman", "gruneisen_parameter": null, "slope_cm-1_per_GPa": null, "kinetic_energy_and_motion": "O 92%; bends HSe₂O₈ groups"}, {"frequency_cm-1": 321, "symmetry": "Ag", "allowed_in": "Raman", "gruneisen_parameter": null, "slope_cm-1_per_GPa": null, "kinetic_energy_and_motion": "O 100%; bends HSe₂O₈ groups"}, {"frequency_cm-1": 322, "symmetry": "Bg", "allowed_in": "Raman", "gruneisen_parameter": null, "slope_cm-1_per_GPa": null, "kinetic_energy_and_motion": "O 100%; bends HSe₂O₈ groups"}, {"frequency_cm-1": 324, "symmetry": "Bu", "allowed_in": "infrared", "gruneisen_parameter": null, "slope_cm-1_per_GPa": null, "kinetic_energy_and_motion": "O 99%; bends HSe₂O₈ groups"}, {"frequency_cm-1": 329, "symmetry": "Au", "allowed_in": "infrared", "gruneisen_parameter": null, "slope_cm-1_per_GPa": null, "kinetic_energy_and_motion": "O 98%; bends HSe₂O₈ groups"}, {"frequency_cm-1": 332, "symmetry": "Bu", "allowed_in": "infrared", "gruneisen_parameter": null, "slope_cm-1_per_GPa": null, "kinetic_energy_and_motion": "O 99%; bends HSe₂O₈ groups"}, {"frequency_cm-1": 340, "symmetry": "Au", "allowed_in": "infrared", "gruneisen_parameter": null, "slope_cm-1_per_GPa": null, "kinetic_energy_and_motion": "O 99%; bends HSe₂O₈ groups"}, {"frequency_cm-1": 362, "symmetry": "Ag", "allowed_in": "Raman", "gruneisen_parameter": null, "slope_cm-1_per_GPa": null, "kinetic_energy_and_motion": "O 80%, Se 20%; bends HSe₂O₈ groups"}, {"frequency_cm-1": 365, "symmetry": "Bg", "allowed_in": "Raman", "gruneisen_parameter": null, "slope_cm-1_per_GPa": null, "kinetic_energy_and_motion": "O 81%, Se 19%; bends HSe₂O₈ groups"}, {"frequency_cm-1": 389, "symmetry": "Bu", "allowed_in": "infrared", "gruneisen_parameter": null, "slope_cm-1_per_GPa": null, "kinetic_energy_and_motion": "O 75%, Se 24%; bends HSe₂O₈ groups"}, {"frequency_cm-1": 390, "symmetry": "Bu", "allowed_in": "infrared", "gruneisen_parameter": null, "slope_cm-1_per_GPa": null, "kinetic_energy_and_motion": "O 75%, Se 24%; bends HSe₂O₈ groups"}, {"frequency_cm-1": 390, "symmetry": "Au", "allowed_in": "infrared", "gruneisen_parameter": null, "slope_cm-1_per_GPa": null, "kinetic_energy_and_motion": "O 75%, Se 24%; bends HSe₂O₈ groups"}, {"frequency_cm-1": 401, "symmetry": "Ag", "allowed_in": "Raman", "gruneisen_parameter": null, "slope_cm-1_per_GPa": null, "kinetic_energy_and_motion": "O 77%, Se 23%; bends HSe₂O₈ groups"}, {"frequency_cm-1": 402, "symmetry": "Bg", "allowed_in": "Raman", "gruneisen_parameter": null, "slope_cm-1_per_GPa": null, "kinetic_energy_and_motion": "O 76%, Se 23%; bends HSe₂O₈ groups"}, {"frequency_cm-1": 404, "symmetry": "Au", "allowed_in": "infrared", "gruneisen_parameter": null, "slope_cm-1_per_GPa": null, "kinetic_energy_and_motion": "O 78%, Se 20%; bends HSe₂O₈ groups"}, {"frequency_cm-1": 423, "symmetry": "Bg", "allowed_in": "Raman", "gruneisen_parameter": null, "slope_cm-1_per_GPa": null, "kinetic_energy_and_motion": "O 79%, Se 20%; bends HSe₂O₈ groups"}, {"frequency_cm-1": 429, "symmetry": "Ag", "allowed_in": "Raman", "gruneisen_parameter": null, "slope_cm-1_per_GPa": null, "kinetic_energy_and_motion": "O 81%, Se 19%; bends HSe₂O₈ groups"}, {"frequency_cm-1": 432, "symmetry": "Bu", "allowed_in": "infrared", "gruneisen_parameter": null, "slope_cm-1_per_GPa": null, "kinetic_energy_and_motion": "O 84%; bends HSe₂O₈ groups"}, {"frequency_cm-1": 460, "symmetry": "Au", "allowed_in": "infrared", "gruneisen_parameter": null, "slope_cm-1_per_GPa": null, "kinetic_energy_and_motion": "O 88%; bends HSe₂O₈ groups"}, {"frequency_cm-1": 623, "symmetry": "Bg", "allowed_in": "Raman", "gruneisen_parameter": null, "slope_cm-1_per_GPa": null, "kinetic_energy_and_motion": "O 95%; stretches O–H symmetrically"}, {"frequency_cm-1": 626, "symmetry": "Ag", "allowed_in": "Raman", "gruneisen_parameter": null, "slope_cm-1_per_GPa": null, "kinetic_energy_and_motion": "O 95%; stretches O–H symmetrically"}, {"frequency_cm-1": 788, "symmetry": "Bg", "allowed_in": "Raman", "gruneisen_parameter": null, "slope_cm-1_per_GPa": null, "kinetic_energy_and_motion": "O 89%; stretches Se–O"}, {"frequency_cm-1": 788, "symmetry": "Ag", "allowed_in": "Raman", "gruneisen_parameter": null, "slope_cm-1_per_GPa": null, "kinetic_energy_and_motion": "O 89%; stretches Se–O"}, {"frequency_cm-1": 810, "symmetry": "Bu", "allowed_in": "infrared", "gruneisen_parameter": null, "slope_cm-1_per_GPa": null, "kinetic_energy_and_motion": "O 89%; stretches Se–O"}, {"frequency_cm-1": 813, "symmetry": "Au", "allowed_in": "infrared", "gruneisen_parameter": null, "slope_cm-1_per_GPa": null, "kinetic_energy_and_motion": "O 91%; stretches Se–O"}, {"frequency_cm-1": 869, "symmetry": "Bg", "allowed_in": "Raman", "gruneisen_parameter": null, "slope_cm-1_per_GPa": null, "kinetic_energy_and_motion": "O 93%; stretches Se–O symmetrically"}, {"frequency_cm-1": 874, "symmetry": "Ag", "allowed_in": "Raman", "gruneisen_parameter": null, "slope_cm-1_per_GPa": null, "kinetic_energy_and_motion": "O 93%; stretches Se–O symmetrically"}, {"frequency_cm-1": 892, "symmetry": "Ag", "allowed_in": "Raman", "gruneisen_parameter": null, "slope_cm-1_per_GPa": null, "kinetic_energy_and_motion": "O 78%, Se 22%; stretches Se–O antisymmetrically"}, {"frequency_cm-1": 899, "symmetry": "Bu", "allowed_in": "infrared", "gruneisen_parameter": null, "slope_cm-1_per_GPa": null, "kinetic_energy_and_motion": "O 78%, Se 22%; stretches Se–O antisymmetrically"}, {"frequency_cm-1": 902, "symmetry": "Bg", "allowed_in": "Raman", "gruneisen_parameter": null, "slope_cm-1_per_GPa": null, "kinetic_energy_and_motion": "O 78%, Se 22%; stretches Se–O antisymmetrically"}, {"frequency_cm-1": 907, "symmetry": "Au", "allowed_in": "infrared", "gruneisen_parameter": null, "slope_cm-1_per_GPa": null, "kinetic_energy_and_motion": "O 77%, Se 23%; stretches Se–O antisymmetrically"}, {"frequency_cm-1": 909, "symmetry": "Bu", "allowed_in": "infrared", "gruneisen_parameter": null, "slope_cm-1_per_GPa": null, "kinetic_energy_and_motion": "O 77%, Se 22%; stretches Se–O antisymmetrically"}, {"frequency_cm-1": 910, "symmetry": "Ag", "allowed_in": "Raman", "gruneisen_parameter": null, "slope_cm-1_per_GPa": null, "kinetic_energy_and_motion": "O 77%, Se 23%; stretches Se–O antisymmetrically"}, {"frequency_cm-1": 915, "symmetry": "Bg", "allowed_in": "Raman", "gruneisen_parameter": null, "slope_cm-1_per_GPa": null, "kinetic_energy_and_motion": "O 78%, Se 22%; stretches Se–O antisymmetrically"}, {"frequency_cm-1": 936, "symmetry": "Au", "allowed_in": "infrared", "gruneisen_parameter": null, "slope_cm-1_per_GPa": null, "kinetic_energy_and_motion": "O 77%, Se 21%; stretches Se–O antisymmetrically"}, {"frequency_cm-1": 945, "symmetry": "Bu", "allowed_in": "infrared", "gruneisen_parameter": null, "slope_cm-1_per_GPa": null, "kinetic_energy_and_motion": "O 66%, H 17%, Se 16%; stretches Se–O symmetrically"}, {"frequency_cm-1": 978, "symmetry": "Au", "allowed_in": "infrared", "gruneisen_parameter": null, "slope_cm-1_per_GPa": null, "kinetic_energy_and_motion": "O 58%, H 24%, Se 18%; stretches Se–O"}, {"frequency_cm-1": 1187, "symmetry": "Bu", "allowed_in": "infrared", "gruneisen_parameter": null, "slope_cm-1_per_GPa": null, "kinetic_energy_and_motion": "H 97%; bends HSe₂O₈ groups"}, {"frequency_cm-1": 1194, "symmetry": "Au", "allowed_in": "infrared", "gruneisen_parameter": null, "slope_cm-1_per_GPa": null, "kinetic_energy_and_motion": "H 96%; bends HSe₂O₈ groups"}, {"frequency_cm-1": 1611, "symmetry": "Bu", "allowed_in": "infrared", "gruneisen_parameter": null, "slope_cm-1_per_GPa": null, "kinetic_energy_and_motion": "H 97%; bends HSe₂O₈ groups"}, {"frequency_cm-1": 1612, "symmetry": "Au", "allowed_in": "infrared", "gruneisen_parameter": null, "slope_cm-1_per_GPa": null, "kinetic_energy_and_motion": "H 97%; bends HSe₂O₈ groups"}], "bulk_modulus_GPa": 26, "percent_change_of_axes_for_1_percent_of_volume": {"a": 0.36, "b": 0.43, "c": 0.26}}, "ground_state": {"method": "r²SCAN", "program": "dft", "energy_above_hull_meV_per_atom": 0, "magnetic_order": "none"}, "notes_on_the_results": {"notes": ["An imaginary frequency means that in r²SCAN the crystal would distort along that vibration. Moving the atoms along the vibration at 613i cm⁻¹ would lower the space group to Cc.", "No shift counts as a value, since the structure is unstable as calculated.", "Its harmonic spectrum, by frozen waves, has a mode of 612i cm⁻¹ at Γ, so the crystal may distort at 0 K, and all of this is for the undistorted structure."]}, "run_times": {"this_property": ["r²SCAN relaxation in a fixed cell, 7 runs (28 atoms, 108 k-points): from 19 s (2 steps) to 41 s (6 steps) on 16 vCPUs (AMD EPYC), summing to 3.7 min.", "r²SCAN DFPT Γ-point phonons with their ground state, 3 runs (28 atoms, 24 k-points): 66 s to 2.6 min each on 16 vCPUs (Intel Xeon), summing to 5.4 min.", "Together these used 2.4 vCPU-hours."]}}